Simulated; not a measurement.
{"formula": "KCeF5", "space_group": "Immm", "property": "Bader charges", "method": {"name": "r²SCAN, with Bader's analysis of the density", "program": "our DFT code", "known_error": "In our tests on over 100 crystals, our DFT code's and VASP's mean charges of an element differed by 0.01 e in the median, and by about 0.3 e at most, in perchlorates, where our DFT code's match a calculation with all the electrons."}, "notes": ["Sites are numbered by element in the order of the structure's list, and are given only where an element's atoms differ by 0.05 e or more.", "A Bader charge is not an oxidation state: in a salt it's usually smaller, and in an alloy it also counts how the atoms share the space.", "Our own script averages the atoms' charges, and gives any maximum of the density on a bond between two like atoms of a non-metal or metalloid to those atoms.", "The remaining notes are on the crystal's structure and ground state.", "The gap of a halide in r²SCAN is typically 25 to 35% too narrow, by our tests."], "structure": {"cell": {"a": 4.542, "b": 7.434, "c": 9.381}, "sites": [["K", "2a", 0, 0, 0], ["Ce", "2c", 0.5, 0.5, 0], ["F", "2d", 0.5, 0, 0.5], ["F", "4h", 0, 0.287, 0.5], ["F", "4i", 0, 0, 0.2758]], "relaxed_in": "r²SCAN", "starting_structure": "a calculated one from the Alexandria database"}, "values": {"mean_charges_e": {"K": 0.92, "Ce": 2.64, "F": -0.71}, "charges_of_unlike_sites_e": {"F1": -0.75, "F2": -0.71, "F3": -0.69}, "mean_basin_volumes_Å3": {"K": 21.1, "Ce": 16.0, "F": 18.6}}, "ground_state": {"method": "r²SCAN", "program": "our DFT code", "energy_above_hull_meV_per_atom": 108, "magnetic_order": "none"}, "notes_on_the_results": {"notes": ["The basins leave out 18% of the cell, where the density is under 0.001 electrons per bohr³."]}, "run_times": {"this_property": ["Our DFT code, r²SCAN single point with Bader charges (7 atoms, 256 k-points): 35 s on 4 vCPUs (Intel Xeon)."]}}